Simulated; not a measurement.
{"formula": "Ba3SrP2N6", "space_group": "P-3m1", "property": "electronic permittivity and Born charges", "method": {"name": "HSE06 perturbation theory, with the ions held, on the structure from r²SCAN", "program": "dft", "known_error": "In our tests of HSE06 on 19 crystals without moments, the electronic permittivity was typically 2% from the measured one, and at worst 35% too low."}, "notes": ["The indices and the reflectance, at normal incidence, hold well below the gap and above the vibrations, and the polarisability is by Clausius and Mossotti's relation. A single permittivity is a mean over directions, and the single index and the reflectance follow from the mean electronic permittivity. The principal indices are listed lowest first, and the birefringence is their spread.", "Tensors have x along a and y in the plane of a and b, and a Born tensor is that of the atom at its site's listed position, with a row for each direction of the field. An element's sites are numbered in the structure's order."], "caution": "Some of these results are doubtful; see the notes after them.", "values": {"electronic_permittivity": 4.19, "refractive_index": 2.05, "principal_refractive_indices": [1.89, 2.121, 2.121], "birefringence": 0.231, "reflectance_below_the_gap": 0.118, "electronic_polarisability_Å3_per_formula_unit": 28.6, "electronic_permittivity_tensor": [[4.5, 0, 0], [0, 4.5, 0], [0, 0, 3.57]], "born_charges_e": [{"site": "Ba1", "mean": 2.9, "tensor": [[2.59, 0, 0], [0, 2.59, 0], [0, 0, 3.53]]}, {"site": "Ba2", "mean": 2.67, "tensor": [[2.89, 0, 0], [0, 2.89, 0], [0, 0, 2.24]]}, {"site": "Sr", "mean": 2.67, "tensor": [[2.72, 0, 0], [0, 2.72, 0], [0, 0, 2.56]]}, {"site": "P", "mean": 1.88, "tensor": [[3.12, 0, 0], [0, 3.12, 0], [0, 0, -0.61]]}, {"site": "N", "mean": -2.44, "tensor": [[-3.17, 0.5, 0.09], [0.5, -2.6, -0.05], [0.08, -0.04, -1.56]]}]}, "structure": {"cell": {"a": 6.107, "c": 7.198}, "sites": [["Ba", "1a", 0, 0, 0], ["Ba", "2d", "1/3", "2/3", 0.2928], ["Sr", "1b", 0, 0, 0.5], ["P", "2d", "1/3", "2/3", 0.7387], ["N", "6i", 0.1842, 0.8158, 0.7308]], "relaxed_in": "r²SCAN", "starting_structure": "a calculated one from the Alexandria database"}, "ground_state": {"method": "r²SCAN", "program": "dft", "energy_above_hull_meV_per_atom": 65, "magnetic_order": "none"}, "notes_on_the_results": {"notes": ["Where the gap without exact exchange is narrow or closed, as it is here, HSE06's electronic permittivity can be far off.", "The structure's stability wasn't tested in HSE06. In r²SCAN a vibration at Γ is imaginary, at 71i cm⁻¹.", "The remaining notes are on the crystal's structure and ground state.", "At its size, the gap in r²SCAN is typically 20 to 40% too narrow, by our tests, and can be under half the real one."]}, "run_times": {"this_property": ["HSE06 single point (12 atoms, 36 k-points): 13 s on 16 vCPUs (Intel Xeon).", "HSE06 DFPT permittivity and Born charges with their ground state (12 atoms, 36 k-points): 5.6 min on 16 vCPUs (Intel Xeon).", "Together these used 94 vCPU-minutes."]}}